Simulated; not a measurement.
{"material": "amorphous Hf₅₀Zr₃₁Si₁₉ oxide", "nominal_atomic_percent": {"Hf": 16.67, "O": 66.67, "Si": 6.33, "Zr": 10.33}, "how_its_cells_were_made": "The learned potential PET-MAD-S 1.6 cooled 6 melts of about 100 atoms (starting temperature 4000 to 4400 K) at 88 to 97 K/ps, with its pressure corrected to DFT's, to 45% of their starting temperature, and then to 300 K in a few ps. VASP, in r²SCAN+rVV10 without spin, then relaxed each glass's atoms and volume at 0 K. Springs kept the hot anions from pairing. So fast a quench leaves more disorder than a real glass has, and the composition may really crystallise or unmix.", "cell": "Number 6 of 6. One cell's values scatter about the glass's.", "atoms_in_the_cell": {"Hf": 17, "O": 68, "Si": 6, "Zr": 11}, "structure": {"method": "A learned potential's quench, last relaxed in r²SCAN+rVV10 by our DFT code.", "cubic_cell_side_angstrom": 10.899, "positions_angstrom": {"Hf": [[7.81, 6.05, 3.8], [5.58, 6.34, 6.08], [4.56, 10.86, 4.91], [1.81, 2.1, 9.54], [3.84, 5.84, 3.35], [5.23, 1.07, 8.15], [8.75, 6.09, 6.97], [4.15, 3.85, 0.15], [5.8, 8.11, 8.89], [2.99, 5.79, 8.08], [9.26, 3.66, 9.17], [9.04, 3.18, 1.32], [8.75, 0.57, 9.33], [10.69, 6.39, 10.29], [2.82, 6.94, 0.3], [5.6, 8.7, 1.75], [7.13, 5.87, 0.56]], "O": [[1.12, 1.43, 7.65], [4.42, 7.27, 7.62], [9.72, 7.88, 7.09], [7.01, 7.06, 7.52], [9.67, 1.21, 2.3], [9.69, 10.49, 10.86], [5.65, 9.23, 3.67], [1.43, 0.5, 10.65], [1.52, 2.93, 5.08], [4.76, 2.32, 1.38], [4.06, 0.73, 6.68], [7.95, 4.17, 10.72], [0.85, 8.33, 4.4], [1.81, 2.65, 2.62], [8.94, 6.77, 0.4], [6.83, 0.88, 9.82], [7.31, 2.11, 1.75], [2.03, 9.91, 8.29], [3.74, 6.49, 5.21], [10.25, 8.28, 9.72], [3.09, 5.14, 1.49], [6.21, 5.84, 9.62], [0.93, 10.54, 5.81], [7.13, 7.28, 2.28], [3.09, 9.57, 4.53], [8.14, 9.39, 8.9], [5.55, 4.76, 1.36], [3.69, 1.26, 9.57], [10.45, 4.42, 0.3], [10.41, 3.62, 2.82], [8.99, 1.99, 7.96], [5.39, 3.27, 9.42], [9.62, 6.23, 4.82], [10.08, 8.81, 1.81], [1.36, 5.63, 6.66], [9.4, 2.08, 10.51], [9.43, 1.65, 4.98], [0.33, 3.43, 8.93], [7.91, 4.67, 2.34], [2.16, 3.36, 0.11], [7.22, 10.2, 1.51], [7.37, 2.84, 4.27], [1.62, 6.63, 9.35], [5.79, 5.43, 3.93], [1.94, 8.95, 0.48], [6.05, 9.83, 6.07], [7.07, 7.56, 5.04], [9.58, 5.69, 8.77], [1.69, 5.48, 3.56], [2.63, 3.76, 8.03], [7.44, 5.1, 5.69], [5.08, 4.84, 7.36], [0.94, 10.74, 3.23], [0.97, 6.44, 1.05], [8.11, 9.98, 4.35], [3.97, 3.74, 3.8], [4.59, 10.26, 0.85], [3.26, 1.23, 4.15], [5.86, 1.0, 3.54], [9.82, 4.16, 6.69], [4.06, 7.42, 2.01], [10.33, 10.34, 8.01], [6.59, 8.02, 10.87], [3.73, 5.51, 9.94], [5.09, 10.02, 8.81], [7.55, 4.23, 8.02], [4.05, 8.15, 10.11], [6.56, 1.9, 6.9]], "Si": [[9.61, 8.87, 8.35], [2.74, 2.68, 3.95], [0.96, 10.74, 7.41], [6.82, 9.15, 4.84], [1.52, 9.79, 4.48], [6.06, 4.53, 8.64]], "Zr": [[3.17, 10.03, 9.99], [8.63, 8.83, 0.51], [5.94, 3.32, 2.91], [0.7, 6.48, 4.93], [0.46, 10.17, 1.19], [0.9, 3.57, 6.97], [5.98, 0.82, 0.76], [7.93, 0.88, 3.52], [1.12, 4.44, 1.68], [0.06, 1.82, 3.72], [8.05, 2.94, 6.21]]}}, "density": {"method": "The volume that VASP's r²SCAN+rVV10 gave after the learned potential's quench.", "known_error": "It was 4% from the measured density (root mean square) in 45 oxide glasses and dense films.", "g_per_cm3": 6.79}, "thermal_conductivity": {"method": "Calculated by the harmonic theory of Allen and Feldman, in r²SCAN+rVV10 without spin, by our plane-wave PAW DFT code. That relaxed the cell's atoms again at its volume, to 0.003 eV/Å, and found its force constants by perturbation theory, at 500 eV and Γ. They were interpolated to 4×4×4 wavevectors, with the long-ranged forces of the Born charges. A mode's diffusivity sums its couplings to the others by the heat flux, and we gave that sum's delta function a Gaussian's standard deviation of 1.2 meV, which is four spacings of the lower half of the modes. The modes have Bose–Einstein statistics, and the structure is frozen at every temperature. Anharmonicity, the long free paths of sound waves, any electrons' heat and a film's interfaces are left out.", "known_error": "It usually reads low, and it failed its check on films. For about 55 bulk oxide glasses at room temperature, it gave a median 0.8 of the measured value, and 0.65 to 1.1 for eight in ten. About a quarter of those were measured as diffusivities, which we multiplied by our own heat capacities. For 19 oxide and nitride films the median was 0.8 too, but that range was 0.5 to 1.6, and it predicted the changes between one laboratory's films no better than assuming none. In–Zn and In–Ga–Zn oxides read 0.45 to 0.75, and no oxide of Hf or Zr could be checked. Other temperatures are nearly unchecked, and the cold values can be much lower still, as Si₃N₄'s was at 100 K.", "at_300_k_w_per_m_k": 0.782, "along_x_y_and_z_at_300_k_w_per_m_k": [0.807, 0.77, 0.77], "by_temperature_w_per_m_k": {"100 K": 0.374, "150 K": 0.526, "200 K": 0.64, "250 K": 0.723, "300 K": 0.782, "400 K": 0.857, "500 K": 0.899, "600 K": 0.925}}, "dielectric_response": {"method": "Perturbation theory in r²SCAN+rVV10 by our DFT code, on a shifted 2×2×2 mesh, with the ions' part from the harmonic modes at Γ. One soft mode can dominate that part in a cell.", "known_error": "These weren't themselves checked against measurements. In 356 oxide cells both constants were a median 2% above those of a method in VASP, whose static constant erred by about 25% against measured oxides. That one was 1.6 to 1.8 times too high for five of nine films with much La or Zr, and only 0.4 to 0.6 of the four highest measured constants, those of Nb₂O₅, SrTa₂O₆, LaLuO₃ and a bismuth borate.", "electronic_dielectric_constant": 4.0, "static_dielectric_constant": 15.2, "mean_born_charges_e": {"Hf": 4.99, "O": -2.36, "Si": 3.62, "Zr": 4.88}}, "run_times": ["r²SCAN+rVV10 relaxation, perturbation theory with a field and Allen–Feldman sums in our DFT code (102 atoms): 723 s on 16 vCPUs (AMD EPYC)."]}